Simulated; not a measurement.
{"formula": "Cr5Te6", "space_group": "P-31c", "property": "magnetic ground state among collinear orders", "method": {"name": "r²SCAN", "program": "dft", "known_error": "On metals of V to Ni other than oxides and halides in our tests, it told rightly whether a magnet has a net moment or is an antiferromagnet in 82 of 96, made strong magnets' net moments 14% too large on average, and gave moments to 13 of 22 that have no magnetic order. Its competing phases and elements may have used any of our builds. Put on one zero, their energies agreed within 0.13 meV per atom in nine of ten, but about one magnetic run in fifty ended in another state."}, "notes": ["The moments are spins alone, and a site's is that within a sphere whose radius is about 0.4 of its atom's shortest bond.", "A label such as Cr1 counts that element's sites, in the structure's order.", "The values with spin–orbit coupling rest on a further run, with no atom moved and the spins started along c. All the others leave it out.", "The polarisation is averaged over about 0.1 eV.", "r²SCAN can give a metal moments that are too large, or that the real one lacks, and can choose the wrong order.", "r²SCAN's large moments on Cr made several metals' volumes over 5% too large in our tests.", "r²SCAN puts the magnetic metals Cr, Fe and Co too low in energy beside many of their compounds, so this crystal's energy above the hull may be too high."], "caution": "Some of these results are doubtful; see the notes after them.", "structure": {"cell": {"a": 7.024, "c": 12.702}, "sites": [["Cr", "2a", 0, 0, 0.25], ["Cr", "2b", 0, 0, 0], ["Cr", "2c", "1/3", "2/3", 0.25], ["Cr", "4f", "1/3", "2/3", 0.5072], ["Te", "12i", 0.0065, 0.3367, 0.1218]], "relaxed_in": "r²SCAN", "starting_structure": "a guess, made by putting other elements into another crystal's structure, and relaxing or resizing it with learned potentials"}, "values": {"magnetic_order": "ferromagnetic", "kind_of_order_is_decided_in_this_method": true, "net_moment_μB_per_formula_unit": 18.0, "magnetisation_T": 0.77, "site_moments_μB": {"Cr1": 3.75, "Cr2": 3.53, "Cr3": 3.67, "Cr4": 3.55, "Te": -0.19}, "spin_polarisation_at_fermi_level_percent": 100, "whole_band_gap_of_the_insulating_spin_eV": 0.91, "with_spin_orbit": {"sizes_of_spin_moments_μB": {"Cr": {"from": 3.54, "to": 3.77}, "Te": 0.19}, "net_spin_moment_μB_per_formula_unit": 18.05}, "without_it_on_the_same_k_points": {"sizes_of_spin_moments_μB": {"Cr": {"from": 3.53, "to": 3.76}, "Te": 0.19}, "net_spin_moment_μB_per_formula_unit": 18.0}, "list_of_orders": [{"order": "parallel spins", "energy_meV_per_magnetic_atom": 0}, {"order": "spins opposed in all of the Cr1–Cr2 pairs at 3.18 Å, none of the Cr1–Cr3 pairs at 4.06 Å, none of the Cr3–Cr4 pairs at 5.09 Å, all of the Cr2–Cr3 pairs at 5.15 Å and none of the Cr1–Cr4 pairs at 5.21 Å", "energy_meV_per_magnetic_atom": 81}, {"order": "spins opposed in none of the Cr1–Cr2 pairs at 3.18 Å, 1/3 of the Cr1–Cr3 pairs at 4.06 Å, 1/3 of the Cr3–Cr4 pairs at 5.09 Å, 1/3 of the Cr2–Cr3 pairs at 5.15 Å and 1/3 of the Cr1–Cr4 pairs at 5.21 Å", "energy_meV_per_magnetic_atom": 87}]}, "ground_state": {"method": "r²SCAN", "program": "dft", "energy_above_hull_meV_per_atom": 3}, "notes_on_the_results": {"notes": ["By their coarse meshes of k-points, the list's energies can be several meV off.", "This is the lowest state found from 20 collinear starts. The list's distances and energies, per Cr, are from rougher runs with fewer k-points, on the structure relaxed from parallel spins. With the two compared states relaxed and with the full k-points, the best other state lies 76 meV per Cr higher. The list leaves out further states, from +91 up.", "The Cr ions lie on a symmetry axis and, by a rough count from the net moment, may have their d level partly filled, and no run started from a Jahn–Teller distortion that alternates from ion to ion. So r²SCAN could have missed a gap that needs such a distortion, or an order of the orbitals or charges.", "It is a half-metal, with its gap in the minority spin."]}}